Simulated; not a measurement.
{"formula": "Sr3MgSb2O9", "space_group": "P-3m1", "property": "band gap under pressure", "method": {"name": "r²SCAN, from cells of slightly less and more volume with the shape and atoms relaxed, at 0 K", "program": "dft", "known_error": "In our tests of r²SCAN on nine mostly stiff crystals without moments, the gap's dE/d ln V was on average 1.0 eV from the measured one and its dE/dP 7 meV per GPa, though a soft crystal's error per GPa can be many times that."}, "notes": ["The slopes leave out spin–orbit coupling, which can change them.", "The remaining notes are on the crystal's structure and ground state.", "The gap in r²SCAN is typically 20 to 30% too narrow, by our tests."], "structure": {"cell": {"a": 5.638, "c": 6.935}, "sites": [["Sr", "1a", 0, 0, 0], ["Sr", "2d", "1/3", "2/3", 0.3481], ["Mg", "1b", 0, 0, 0.5], ["Sb", "2d", "1/3", "2/3", 0.8264], ["O", "3e", 0.5, 0, 0], ["O", "6i", 0.1687, 0.8313, 0.674]], "relaxed_in": "r²SCAN", "starting_structure": "a calculated one from the Alexandria database"}, "values": {"gap_slope_with_pressure_meV_per_GPa": 63.3, "gap_slope_with_log_volume_eV": -9.18, "least_direct_gap_slope_with_log_volume_eV": -9.24, "hydrostatic_bulk_modulus_GPa": 145}, "ground_state": {"method": "r²SCAN", "program": "dft", "energy_above_hull_meV_per_atom": 0, "band_gap_eV": 2.04, "band_gap_with_spin_orbit_eV": 2.04, "magnetic_order": "none"}, "notes_on_the_results": {"notes": ["With 2% less and more volume (steps of 0.02 in ln V), and the shape and atoms relaxed, the pressure changes by +3.03 and −2.76 GPa, which is a bulk modulus of 145 GPa. Each 1% of volume changes a by 0.34% and c by 0.32%.", "The r²SCAN gap changes by +187 meV when squeezed and by −180 meV when stretched, so dE/d ln V is −9.18 eV and dE/dP is 63.3 meV per GPa.", "The least direct gap changes by +189 meV when squeezed and by −181 meV when stretched, so its dE/d ln V is −9.24 eV and its dE/dP is 63.7 meV per GPa."]}, "run_times": {"this_property": ["r²SCAN relaxation in a fixed cell, 5 runs (15 atoms, 288 k-points): from 10 s (2 steps) to 17 s (5 steps) on 16 vCPUs (AMD EPYC), summing to 68 s.", "r²SCAN single point with band energies, 3 runs (15 atoms, 4×4×4 k-mesh, bands at 50 k-points): 14 to 16 s each on 4 vCPUs (AMD EPYC), summing to 45 s.", "Together these used 21 vCPU-minutes."]}}